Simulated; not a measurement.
{"material": "amorphous B₀.₆Ta₀.₄O₁.₉ on monolayer MoSe₂", "family": "amorphous insulators on monolayer channels", "design": {"channel": "MoSe2", "host": "B", "guest": "Ta", "share": 0.4, "nitrogen": 0}, "what": "one periodic stack of amorphous B₀.₆Ta₀.₄O₁.₉ and monolayer MoSe₂, with two interfaces", "formula": "Mo12Ta18B28H8O91Se24", "method": "A stack is periodic, with one perfect trigonal prismatic sheet of 12 formula units between the two faces of a film of the insulator. The film was melted and quenched alone by the learned potential PET-MAD, with every mass set to 25 u, and four hydrogens on each face, which extra anions balance (two H₂O in an oxide). Restraints kept it within 21 Å, the anions apart, and each hydrogen on an anion near its face. That potential, with D3's dispersion, laid the sheet on the film and set the stack's height. Then r²SCAN+rVV10 relaxed its atoms for up to about eight steps at Γ, and r²SCAN at one other k-point lined up the sheet and the film's middle by the potentials at their atoms. The insulator's edges are medians over 6 cells of the glass alone, which PET-MAD quenched and r²SCAN relaxed. They are from PBE0 with 1/ε∞ of exact exchange, in one snapshot of PET-MAD's zero-point and 300 K vibrations. The sheet is cut from the 2H crystal, as r²SCAN+rVV10 relaxes that. Its edges are the free sheet's in HSE06, each moved as spin–orbit coupling moves r²SCAN's. The code is our DFT code, but for the crystal, the spin–orbit shifts and the glass's ε∞, which are VASP's.", "check_against_measurements": {"summary": "This method failed its check, against 20 barriers for holes by photoemission on MoS₂ and WS₂ of one or more layers. A change of insulator was 1.31 eV off (root mean square), where 0.5 was allowed and predicting no change gives 1.28. The values were 1.0 eV off, and the worst, one each of TiO₂ and ZnO, 2.5 eV. Three changes of channel on silica were 0.95 eV off, against 0.57. Six conduction edges by internal photoemission were from 0.4 eV too low to 1.4 eV too high. These figures are from before hydrogen was tethered to the anions in the melt. The channel's gap, which the barrier for electrons subtracts, is unchecked, as are the density, the permittivity and the bonds.", "properties": {}}, "caveats": ["The barriers rest on the dipoles of the film's faces, which the potential and the assumed amount of hydrogen set, and the standard errors leave that out. The potential feels no long-range field, and nothing keeps a film unpolarised. So a stack's barriers are for the film's middle, between faces whose own can differ by 2 eV. An insulator that is grown on a sheet may meet it quite differently, and its screening of the sheet's gap isn't included.", "A stack has a gap if r²SCAN gives it over 0.3 eV at its one k-point. The others are averaged in, and the mean is unsound if they are the majority.", "By our own rule, a cell is partly crystallised if its cations' strongest Bragg peak is over half a perfect crystal's. Glassy ones have 0.15 to 0.4 of it, and some lie between.", "The hybrid's gaps of these glasses can miss those of real films by about 2 eV either way. Silica's is 9.9 eV against a measured 8.9 (Afanas'ev and Stesmans, 2000).", "The quick quench leaves defects in some films, such as molecules of water, or silicon with under four anions."], "this_stack": {"electron_barrier_ev": 1.094, "hole_barrier_ev": 3.876, "r2scan_gap_at_one_k_point_ev": 1.997}, "mean_of_all_stacks": {"electron_barrier_ev": 1.151, "hole_barrier_ev": 3.82, "percent_with_a_gap": 100.0}, "partly_crystallised": false, "strongest_bragg_peak_of_the_cations": 0.214, "closest_pair_across_without_hydrogen": {"atoms": "Se–O", "angstrom": 3.0}, "hydrogens_on_no_anion": 0, "quench_ps": 14.1, "structure_from_learned_potential": {"lattice_angstrom": [[11.46, 0.0, 0.0], [-5.73, 9.924, 0.0], [0.0, 0.0, 26.58]], "sites_fractional": [["Mo", 0.153, 0.6555, 0.0579], ["Se", 0.8195, 0.3234, 0.9951], ["Se", 0.8199, 0.3223, 0.1197], ["Mo", 0.3196, 0.989, 0.0575], ["Se", 0.9869, 0.6566, 0.9958], ["Se", 0.9871, 0.6562, 0.1205], ["Mo", 0.1535, 0.1554, 0.0575], ["Se", 0.8199, 0.821, 0.9955], ["Se", 0.8202, 0.8237, 0.1201], ["Mo", 0.3197, 0.489, 0.0574], ["Se", 0.9868, 0.1548, 0.9953], ["Se", 0.9849, 0.1554, 0.1179], ["Mo", 0.4863, 0.8223, 0.0575], ["Se", 0.1538, 0.4899, 0.995], ["Se", 0.1527, 0.488, 0.1197], ["Mo", 0.4866, 0.3224, 0.0576], ["Se", 0.1526, 0.9884, 0.9952], ["Se", 0.154, 0.9904, 0.1202], ["Mo", 0.6533, 0.6561, 0.0579], ["Se", 0.3202, 0.3226, 0.9951], ["Se", 0.3194, 0.3221, 0.1195], ["Mo", 0.8186, 0.9881, 0.0568], ["Se", 0.4868, 0.6558, 0.9953], ["Se", 0.4855, 0.6554, 0.1198], ["Mo", 0.6533, 0.1557, 0.0573], ["Se", 0.3193, 0.822, 0.9954], ["Se", 0.3197, 0.8228, 0.12], ["Mo", 0.8208, 0.49, 0.058], ["Se", 0.4864, 0.1557, 0.9952], ["Se", 0.4864, 0.1556, 0.1194], ["Mo", 0.9872, 0.8228, 0.0581], ["Se", 0.6541, 0.4899, 0.9956], ["Se", 0.6531, 0.489, 0.1199], ["Mo", 0.9861, 0.3227, 0.0569], ["Se", 0.6524, 0.9885, 0.9946], ["Se", 0.6531, 0.9892, 0.1195], ["O", 0.8083, 0.222, 0.457], ["O", 0.9299, 0.2254, 0.8838], ["O", 0.0718, 0.0816, 0.3968], ["Ta", 0.0431, 0.1764, 0.2701], ["O", 0.4117, 0.1194, 0.272], ["O", 0.4294, 0.7072, 0.6309], ["B", 0.8271, 0.4695, 0.5368], ["Ta", 0.1727, 0.9116, 0.7973], ["O", 0.7791, 0.1481, 0.6241], ["O", 0.3386, 0.6562, 0.7558], ["Ta", 0.6621, 0.8863, 0.4014], ["O", 0.119, 0.493, 0.7489], ["B", 0.1066, 0.3077, 0.5016], ["O", 0.7521, 0.4927, 0.2874], ["O", 0.9239, 0.5884, 0.562], ["O", 0.9189, 0.9851, 0.2833], ["O", 0.6555, 0.8711, 0.6445], ["O", 0.2309, 0.4952, 0.3405], ["O", 0.4864, 0.5754, 0.2997], ["O", 0.7007, 0.7787, 0.2857], ["O", 0.471, 0.3039, 0.2205], ["O", 0.7775, 0.3376, 0.6621], ["Ta", 0.3777, 0.3737, 0.4573], ["Ta", 0.5237, 0.2278, 0.5665], ["O", 0.4936, 0.4318, 0.7596], ["O", 0.5358, 0.9168, 0.8089], ["Ta", 0.4486, 0.1173, 0.4298], ["B", 0.3549, 0.6141, 0.476], ["O", 0.928, 0.8473, 0.3915], ["O", 0.0236, 0.3367, 0.2734], ["B", 0.2433, 0.9583, 0.5643], ["B", 0.5889, 0.2223, 0.7578], ["O", 0.6044, 0.6891, 0.7825], ["B", 0.5534, 0.7462, 0.6515], ["Ta", 0.7394, 0.9847, 0.5852], ["O", 0.0818, 0.9121, 0.8529], ["O", 0.0369, 0.2112, 0.7165], ["Ta", 0.5306, 0.7572, 0.8289], ["B", 0.0891, 0.2648, 0.7645], ["O", 0.7081, 0.3318, 0.7454], ["O", 0.4188, 0.9302, 0.2978], ["O", 0.4332, 0.558, 0.4766], ["B", 0.4682, 0.8519, 0.3161], ["O", 0.1245, 0.6524, 0.4806], ["O", 0.9122, 0.9665, 0.8864], ["O", 0.7198, 0.8226, 0.5519], ["B", 0.5616, 0.711, 0.2895], ["Ta", 0.0597, 0.735, 0.5251], ["O", 0.2286, 0.3162, 0.5021], ["O", 0.7486, 0.9655, 0.3382], ["O", 0.1044, 0.8919, 0.5682], ["O", 0.1265, 0.3082, 0.6063], ["O", 0.0826, 0.3903, 0.5328], ["Ta", 0.3437, 0.2596, 0.7431], ["O", 0.5795, 0.5863, 0.5667], ["O", 0.2326, 0.5462, 0.5917], ["O", 0.8227, 0.6922, 0.7489], ["B", 0.1472, 0.4176, 0.578], ["B", 0.453, 0.252, 0.2676], ["B", 0.417, 0.0437, 0.3114], ["O", 0.4946, 0.7811, 0.2808], ["O", 0.7988, 0.5456, 0.4055], ["O", 0.5694, 0.6512, 0.6788], ["B", 0.4922, 0.0072, 0.8029], ["O", 0.2289, 0.3133, 0.4015], ["O", 0.5046, 0.3861, 0.5107], ["O", 0.3596, 0.9686, 0.8077], ["O", 0.0179, 0.2406, 0.3621], ["O", 0.8553, 0.4644, 0.488], ["O", 0.5143, 0.1235, 0.5053], ["O", 0.2564, 0.5223, 0.678], ["O", 0.1018, 0.1721, 0.2106], ["Ta", 0.8091, 0.3719, 0.4239], ["O", 0.8463, 0.9792, 0.429], ["O", 0.5995, 0.9377, 0.4587], ["B", 0.975, 0.9396, 0.6521], ["O", 0.9968, 0.2384, 0.8011], ["O", 0.5712, 0.9568, 0.5626], ["O", 0.6387, 0.8021, 0.8812], ["O", 0.846, 0.3323, 0.3581], ["O", 0.8298, 0.0989, 0.5274], ["B", 0.6714, 0.693, 0.5372], ["B", 0.9288, 0.7825, 0.7213], ["O", 0.5896, 0.1364, 0.7928], ["Ta", 0.4581, 0.9113, 0.5048], ["O", 0.6585, 0.7231, 0.4053], ["O", 0.2439, 0.5555, 0.4452], ["O", 0.4716, 0.1988, 0.7346], ["O", 0.7156, 0.6595, 0.4947], ["B", 0.8692, 0.5218, 0.2967], ["O", 0.4962, 0.8451, 0.3657], ["Ta", 0.8063, 0.6959, 0.432], ["O", 0.2851, 0.2663, 0.6783], ["B", 0.1324, 0.569, 0.446], ["O", 0.583, 0.169, 0.6209], ["O", 0.3337, 0.0864, 0.5759], ["O", 0.691, 0.4823, 0.6891], ["O", 0.0326, 0.4933, 0.4119], ["O", 0.8993, 0.8186, 0.6748], ["O", 0.3875, 0.7253, 0.5039], ["O", 0.3497, 0.6444, 0.8535], ["O", 0.6207, 0.2745, 0.4203], ["O", 0.3666, 0.9334, 0.4463], ["O", 0.2269, 0.092, 0.7752], ["O", 0.2769, 0.8682, 0.5413], ["B", 0.9494, 0.9721, 0.4054], ["O", 0.4663, 0.4473, 0.394], ["B", 0.0007, 0.3049, 0.844], ["B", 0.0994, 0.2112, 0.3908], ["O", 0.4868, 0.3611, 0.596], ["O", 0.2245, 0.2674, 0.3013], ["Ta", 0.196, 0.5954, 0.811], ["O", 0.9297, 0.0171, 0.6263], ["O", 0.4204, 0.0832, 0.3598], ["O", 0.2235, 0.3216, 0.7728], ["O", 0.9923, 0.5495, 0.3043], ["O", 0.1487, 0.7248, 0.8124], ["O", 0.0689, 0.4426, 0.8487], ["O", 0.7131, 0.3707, 0.5576], ["B", 0.2426, 0.5589, 0.7252], ["Ta", 0.6359, 0.5899, 0.7292], ["O", 0.8369, 0.1288, 0.2352], ["O", 0.0092, 0.2213, 0.4706], ["Ta", 0.0335, 0.4128, 0.3376], ["B", 0.8752, 0.1749, 0.4851], ["B", 0.3095, 0.5925, 0.6346], ["O", 0.9682, 0.77, 0.4776], ["O", 0.4826, 0.3384, 0.3094], ["Ta", 0.3506, 0.4239, 0.3378], ["B", 0.7177, 0.2184, 0.6362], ["O", 0.3421, 0.1857, 0.4481], ["B", 0.7902, 0.9098, 0.3016], ["B", 0.7246, 0.3861, 0.6973], ["O", 0.1097, 0.0207, 0.6625], ["Ta", 0.1011, 0.1842, 0.6564], ["O", 0.056, 0.8371, 0.7408], ["B", 0.5247, 0.4525, 0.5579], ["H", 0.58, 0.4074, 0.3091], ["H", 0.8392, 0.2107, 0.2248], ["H", 0.5057, 0.3997, 0.2211], ["H", 0.7968, 0.0648, 0.208], ["H", 0.9345, 0.2768, 0.9131], ["H", 0.8149, 0.9016, 0.8836], ["H", 0.0107, 0.9362, 0.8664], ["H", 0.9216, 0.055, 0.8821]]}, "structure_after_r2scan": {"lattice_angstrom": [[11.46, 0.0, 0.0], [-5.73, 9.924, 0.0], [0.0, 0.0, 26.58]], "sites_fractional": [["Mo", 0.1329, 0.6017, 0.0497], ["Se", 0.7995, 0.2692, 0.9882], ["Se", 0.7995, 0.2691, 0.1123], ["Mo", 0.2994, 0.9353, 0.0498], ["Se", 0.9669, 0.6027, 0.987], ["Se", 0.9668, 0.603, 0.1123], ["Mo", 0.1333, 0.102, 0.0499], ["Se", 0.7995, 0.768, 0.9866], ["Se", 0.7991, 0.7688, 0.1118], ["Mo", 0.2993, 0.4346, 0.0499], ["Se", 0.9673, 0.1028, 0.9873], ["Se", 0.9642, 0.0997, 0.1116], ["Mo", 0.4661, 0.7684, 0.0495], ["Se", 0.1331, 0.4349, 0.9873], ["Se", 0.1331, 0.4352, 0.1126], ["Mo", 0.4667, 0.2687, 0.0496], ["Se", 0.1333, 0.9357, 0.9872], ["Se", 0.1328, 0.9354, 0.1125], ["Mo", 0.6327, 0.6021, 0.0493], ["Se", 0.2997, 0.2684, 0.9871], ["Se", 0.3004, 0.2682, 0.1122], ["Mo", 0.7987, 0.9346, 0.0488], ["Se", 0.465, 0.601, 0.9871], ["Se", 0.4664, 0.6018, 0.1122], ["Mo", 0.6321, 0.1013, 0.05], ["Se", 0.2993, 0.7686, 0.9871], ["Se", 0.2997, 0.7685, 0.1122], ["Mo", 0.8002, 0.4369, 0.0498], ["Se", 0.466, 0.1014, 0.9872], ["Se", 0.4659, 0.1021, 0.1125], ["Mo", 0.9665, 0.7691, 0.0496], ["Se", 0.6332, 0.4356, 0.9869], ["Se", 0.6333, 0.4363, 0.1119], ["Mo", 0.9668, 0.2688, 0.0501], ["Se", 0.632, 0.9357, 0.9867], ["Se", 0.6331, 0.9347, 0.1121], ["O", 0.8291, 0.239, 0.4576], ["O", 0.8738, 0.2012, 0.8752], ["O", 0.0908, 0.1049, 0.3968], ["Ta", 0.0627, 0.2024, 0.2677], ["O", 0.4309, 0.1459, 0.2729], ["O", 0.4343, 0.7247, 0.6376], ["B", 0.8446, 0.4867, 0.54], ["Ta", 0.1506, 0.9131, 0.8042], ["O", 0.7887, 0.1612, 0.6281], ["O", 0.3164, 0.6641, 0.7639], ["Ta", 0.6876, 0.9105, 0.4042], ["O", 0.1008, 0.4975, 0.7511], ["B", 0.1253, 0.3265, 0.5035], ["O", 0.7707, 0.5202, 0.2934], ["O", 0.9419, 0.607, 0.5642], ["O", 0.943, 0.0109, 0.2827], ["O", 0.6652, 0.88, 0.6454], ["O", 0.2502, 0.5198, 0.3416], ["O", 0.5069, 0.6039, 0.3019], ["O", 0.7248, 0.8046, 0.2885], ["O", 0.4628, 0.3179, 0.219], ["O", 0.7798, 0.3441, 0.6695], ["Ta", 0.3979, 0.3973, 0.4576], ["Ta", 0.5398, 0.2477, 0.5688], ["O", 0.4845, 0.4303, 0.7648], ["O", 0.4988, 0.9024, 0.8228], ["Ta", 0.4679, 0.1414, 0.4309], ["B", 0.3729, 0.6364, 0.4779], ["O", 0.9526, 0.868, 0.392], ["O", 0.0417, 0.3614, 0.275], ["B", 0.2597, 0.9798, 0.5662], ["B", 0.5689, 0.2086, 0.7637], ["O", 0.5736, 0.6846, 0.7816], ["B", 0.5605, 0.7563, 0.6536], ["Ta", 0.752, 0.0004, 0.5878], ["O", 0.0514, 0.9129, 0.8568], ["O", 0.0356, 0.2242, 0.7145], ["Ta", 0.4882, 0.7347, 0.8316], ["B", 0.0786, 0.2691, 0.7643], ["O", 0.691, 0.3128, 0.7505], ["O", 0.4511, 0.9647, 0.2994], ["O", 0.4526, 0.5817, 0.4776], ["B", 0.4985, 0.8847, 0.3174], ["O", 0.1395, 0.6718, 0.483], ["O", 0.8586, 0.9447, 0.8737], ["O", 0.7335, 0.8424, 0.5517], ["B", 0.5858, 0.7392, 0.2915], ["Ta", 0.0764, 0.7554, 0.5277], ["O", 0.2493, 0.3397, 0.5028], ["O", 0.7822, 0.9915, 0.3424], ["O", 0.1215, 0.9107, 0.5721], ["O", 0.1444, 0.326, 0.6073], ["O", 0.1016, 0.4104, 0.5342], ["Ta", 0.333, 0.2609, 0.7491], ["O", 0.5953, 0.607, 0.5674], ["O", 0.2431, 0.5644, 0.5953], ["O", 0.8094, 0.7115, 0.7511], ["B", 0.1629, 0.436, 0.58], ["B", 0.4626, 0.2757, 0.2665], ["B", 0.441, 0.074, 0.3123], ["O", 0.5218, 0.8116, 0.2824], ["O", 0.8218, 0.5676, 0.4094], ["O", 0.5744, 0.6561, 0.6779], ["B", 0.4646, 0.9985, 0.8138], ["O", 0.2497, 0.3367, 0.4019], ["O", 0.5223, 0.4065, 0.5122], ["O", 0.3352, 0.9708, 0.8197], ["O", 0.0371, 0.267, 0.3651], ["O", 0.8719, 0.4758, 0.4917], ["O", 0.5316, 0.1441, 0.5074], ["O", 0.2503, 0.5436, 0.6827], ["O", 0.1191, 0.2047, 0.2076], ["Ta", 0.8305, 0.3914, 0.4259], ["O", 0.8695, 0.9917, 0.434], ["O", 0.6206, 0.958, 0.4618], ["B", 0.9811, 0.9504, 0.6536], ["O", 0.9791, 0.2342, 0.7985], ["O", 0.5844, 0.9752, 0.5654], ["O", 0.593, 0.7615, 0.8832], ["O", 0.8634, 0.3524, 0.3597], ["O", 0.8439, 0.1184, 0.5308], ["B", 0.6872, 0.7128, 0.5376], ["B", 0.9209, 0.7937, 0.7236], ["O", 0.5669, 0.1219, 0.7993], ["Ta", 0.4769, 0.9331, 0.5059], ["O", 0.679, 0.7449, 0.4057], ["O", 0.2618, 0.5777, 0.4471], ["O", 0.4532, 0.1903, 0.741], ["O", 0.7334, 0.6792, 0.4956], ["B", 0.8877, 0.5479, 0.3018], ["O", 0.5268, 0.8762, 0.367], ["Ta", 0.8278, 0.7195, 0.4334], ["O", 0.2864, 0.2749, 0.6828], ["B", 0.1494, 0.5899, 0.4484], ["O", 0.5937, 0.1837, 0.6231], ["O", 0.3486, 0.1085, 0.5778], ["O", 0.69, 0.4831, 0.7], ["O", 0.0496, 0.513, 0.4144], ["O", 0.9007, 0.829, 0.6754], ["O", 0.4034, 0.7462, 0.5065], ["O", 0.3089, 0.6185, 0.858], ["O", 0.6411, 0.2959, 0.4229], ["O", 0.3902, 0.9569, 0.4464], ["O", 0.2086, 0.0944, 0.7807], ["O", 0.2942, 0.8926, 0.5413], ["B", 0.9727, 0.9918, 0.4072], ["O", 0.4863, 0.4704, 0.3946], ["B", 0.96, 0.2903, 0.8406], ["B", 0.1198, 0.2351, 0.3912], ["O", 0.5023, 0.382, 0.5974], ["O", 0.2432, 0.2939, 0.3007], ["Ta", 0.16, 0.5871, 0.8166], ["O", 0.9384, 0.0283, 0.6259], ["O", 0.4405, 0.112, 0.3609], ["O", 0.2119, 0.3277, 0.7748], ["O", 0.0106, 0.5742, 0.3091], ["O", 0.1201, 0.7225, 0.8188], ["O", 0.0228, 0.4273, 0.8479], ["O", 0.7299, 0.3902, 0.5619], ["B", 0.2279, 0.5706, 0.7303], ["Ta", 0.6251, 0.5936, 0.7331], ["O", 0.8563, 0.1504, 0.2337], ["O", 0.0263, 0.2347, 0.4746], ["Ta", 0.0537, 0.4365, 0.3388], ["B", 0.8925, 0.1917, 0.4879], ["B", 0.3127, 0.6113, 0.6399], ["O", 0.9867, 0.7936, 0.4806], ["O", 0.5011, 0.3673, 0.3074], ["Ta", 0.3712, 0.4488, 0.3377], ["B", 0.7256, 0.23, 0.6408], ["O", 0.3602, 0.2082, 0.4494], ["B", 0.8174, 0.9357, 0.3035], ["B", 0.7187, 0.3825, 0.7054], ["O", 0.1139, 0.0315, 0.6658], ["Ta", 0.1075, 0.197, 0.6569], ["O", 0.0453, 0.8414, 0.7446], ["B", 0.5405, 0.4727, 0.559], ["H", 0.5999, 0.4334, 0.307], ["H", 0.8575, 0.2303, 0.2213], ["H", 0.4928, 0.4125, 0.2166], ["H", 0.8294, 0.0883, 0.2056], ["H", 0.8579, 0.243, 0.9041], ["H", 0.7651, 0.8729, 0.88], ["H", 0.9687, 0.9271, 0.8653], ["H", 0.8625, 0.0316, 0.8753]]}, "definitions": "The barrier for holes is the channel's valence edge less the insulator's, and that for electrons is the insulator's conduction edge less the channel's. By our own rule, the glass's valence edge passes over one filled level for every 20 anions, which in oxides usually puts it 0.2 to 0.7 eV under the highest, and with nitrogen can put it further. Its conduction edge passes over up to as many empty levels that are spread over fewer than ten atoms.", "run_times": ["r²SCAN and HSE06 on the channel in our DFT code, 2 runs (3 to 12 atoms): 10 to 58 s each on 16 vCPUs (AMD EPYC).", "melt, quench and vibrations of the glass with PET-MAD, 6 runs (116 atoms): 1,143 to 2,749 s each on 4 vCPUs (AMD EPYC, Intel Xeon).", "r²SCAN relaxation of the glass in our DFT code, 6 runs (116 atoms): 215 to 746 s each on 16 vCPUs (AMD EPYC, Intel Xeon).", "levels of the glass in our DFT code, once with HSE06 and twice with dielectric-dependent PBE0, 6 runs (116 atoms): 225 to 488 s each on 16 vCPUs (AMD EPYC, Intel Xeon).", "melt and quench of the film with PET-MAD, 16 runs (145 atoms): 2,550 to 3,404 s each on 4 vCPUs (AMD EPYC).", "relaxation of the sheet on the film with PET-MAD and D3, 16 runs (181 atoms): 403 to 692 s each on 4 vCPUs (AMD EPYC).", "r²SCAN+rVV10 relaxation of the stack in our DFT code, 16 runs (181 atoms): 81 to 337 s each on 16 vCPUs (AMD EPYC, Intel Xeon)."]}